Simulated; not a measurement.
{"formula": "ZnSiAs2", "space_group": "I-42d", "property": "the electronic and static permittivities, Born charges and optical vibrations at Γ", "method": {"name": "the dielectric response, starting from the crystal as relaxed in revPBE+D3", "program": "our DFT code", "run_in": "revPBE+D3", "as_run": ["Our DFT code calculated the response to a field and the vibrations at Γ by perturbation theory in revPBE+D3, for the relaxed crystal. The k-mesh may be coarse for the vibrations. It wasn't refined further, since a small error in their forces would change the static permittivity by under 4%."], "by_quantity": ["birefringence: revPBE+D3, of the electrons alone, at long wavelengths; in size", "refractive index: revPBE+D3, of the electrons alone, at long wavelengths"], "in_general": "Perturbation theory gives the electronic permittivity and, except in most magnets, the Born charges. Where it can't take the ground state's functional, another stands in. Harmonic vibrations give the ions' part. Against measurements, r²SCAN's electronic permittivity was typically 5% off (HSE06's 2%), at worst 31% high or 66% low, and the top frequency 3%. Across 120 crystals, r²SCAN's static permittivity was typically 4% off below 20, and 21% above. Our DFT code gives the electrons' response and force constants. A repeat uses VASP. Our own scripts take slopes where runs give only forces or Berry phases, impose symmetry and sum rules, find the modes, and apply Gonze and Lee's formulas.", "caveats": ["In our tests r²SCAN's ε∞ was 7% above measurement in GaAs, but 29% in Cu₂O, whose band edge has d states."]}, "notes": ["Our DFT code calculated the response to a field and the vibrations at Γ by perturbation theory in revPBE+D3, for the relaxed crystal. The k-mesh may be coarse for the vibrations. It wasn't refined further, since a small error in their forces would change the static permittivity by under 4%."], "caution": "Some of these results are doubtful; see the notes after them.", "structure": {"cell": {"a": 5.562, "c": 10.822}, "sites": [["Zn", "4a", 0, 0, 0], ["Si", "4b", 0, 0, 0.5], ["As", "8d", 0.262, 0.25, 0.125]], "relaxed_in": "revPBE+D3", "starting_structure": "a calculated one from the Materials Project"}, "values": {"electronic_permittivity": 12.22, "static_permittivity": 13.6, "refractive_index": 3.496, "birefringence": 0.034, "lowest_optical_vibration_at_Γ_in_cm⁻¹": 66, "highest_vibration_at_Γ_without_the_longitudinal_shift_in_cm⁻¹": 406, "highest_vibration_at_Γ_with_the_longitudinal_shift_in_cm⁻¹": 417}, "notes_on_the_results": {"notes": ["Electronic permittivity ε∞, with the ions held: 12.14 in the plane of a and b and 12.38 along c, with a mean of 12.22. Well below the gap and above the vibrations, the mean gives a refractive index of 3.496, and the birefringence is 0.034, with the higher index for a field along c. In revPBE+D3, whose gaps are usually too narrow, the least direct gap is only 1.13 eV, so the index and the figures that follow from it may be too large. In our tests r²SCAN's ε∞ was 7% above measurement in GaAs, but 29% in Cu₂O, whose band edge has d states.", "Born charges in e, as means over directions: Zn +1.71, Si +1.80, As −1.76.", "Static permittivity, with the ions free and the cell held: 13.6 in the plane of a and b and 13.7 along c, with a mean of 13.6. Of the 1.42 that the ions add to the mean, 0.42 comes from the vibration at 406 cm⁻¹ (kinetic energy 79% Si and 21% As), 0.29 from that at 216 cm⁻¹ (64% Zn and 30% As) and 0.23 from that at 391 cm⁻¹ (72% Si and 28% As). The polar vibrations' mean frequency, weighted by what each adds and taken over inverse squares, is 257 cm⁻¹. That leaves out those under 124 cm⁻¹, which together add only 0.01.", "Optical vibrations at Γ, without the longitudinal shift, in cm⁻¹: 66* (×2), 104, 105*, 124* (×2), 206, 208, 216* (×2), 231, 247* (×2), 248, 253*, 390* (×2), 391*, 406, 406* (×2). Those marked * are infrared-active. The lowest one's kinetic energy is 49% As and 47% Zn, and the highest one's 79% Si and 21% As. With the field that a long polar wave brings, the highest frequency in any direction is 417 cm⁻¹."], "on_the_method": {"caveats": ["In revPBE+D3, whose gaps are usually too narrow, the least direct gap is only 1.13 eV, so the index and the figures that follow from it may be too large."]}}, "run_times": {"this_calculation": ["Our DFT code, revPBE+D3 DFPT Γ-point phonons, permittivity and Born charges with their ground state (8 atoms, 147 k-points, 1,560-point non-uniform k-mesh for the field's response in a reduced basis): 4.0 min on 16 vCPUs (AMD EPYC)."]}}